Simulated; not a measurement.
{"formula": "Li2CoW2O8", "space_group": "P-1", "property": "electric field gradients and quadrupole couplings", "method": {"name": "r²SCAN+U (U = 2.3 eV on Co and 3 eV on W)", "program": "dft", "known_error": "In our tests on 74 crystals, none a known magnet or with a U, 83 quadrupole couplings lay typically 10% from the measured ones, but small ones can be far off, and in four salts with nearly degenerate d orbitals Fe's Mössbauer splittings were mostly 1.6 to 3 times too large."}, "notes": ["The gradients are for atoms at rest. Vzz is the tensor's principal value of largest size. A coupling is the size of eQVzz/h, for the isotope's tabulated quadrupole moment Q (Stone, IAEA, INDC(NDS)-0833, 2021). A site's number counts its element's sites in the structure's order.", "Spin–orbit coupling is left out, which can move the gradients at and beside W. In our tests it moved some heavy elements' by next to nothing, and Bi's in Bi₂Se₃ by over half.", "We haven't compared a gradient at W with measurement, so the known error doesn't cover it.", "The gradients are those of the magnetic state, whose order, uneven filling of the orbitals or slight distortion can give a site a gradient or an asymmetry that the structure's symmetry forbids. Where it makes a site's atoms differ, the largest is given. An NQR line leaves out the hyperfine field of that order, which would split it.", "The remaining notes are on the crystal's structure and ground state.", "In our tests on oxides, the gap in r²SCAN with a U missed measured ones by 0.5 eV on average, and was about as often too wide as too narrow.", "r²SCAN+U can choose the wrong magnetic order, or give one to a crystal that really has none."], "caution": "Some of these results are doubtful; see the notes after them.", "structure": {"cell": {"a": 4.924, "b": 5.623, "c": 5.865, "alpha": 108.88, "beta": 91.54, "gamma": 115.61}, "sites": [["Li", "2i", 0.4692, 0.9301, 0.2549], ["Co", "1a", 0, 0, 0], ["W", "2i", 0.2366, 0.4657, 0.6658], ["O", "2i", 0.0137, 0.7522, 0.1922], ["O", "2i", 0.0507, 0.7215, 0.6663], ["O", "2i", 0.4571, 0.2769, 0.5432], ["O", "2i", 0.4697, 0.2414, 0.0781]], "relaxed_in": "r²SCAN+U (U = 2.3 eV on Co and 3 eV on W)", "starting_structure": "a measured one from the Crystallography Open Database"}, "values": {"sites": {"Li": {"Vzz_1e21_V_per_m2": -0.054, "asymmetry": 0.94, "isotope": "7Li", "quadrupole_coupling_size_MHz": 0.052, "highest_NQR_line_MHz": 0.029}, "Co": {"Vzz_1e21_V_per_m2": 9.78, "asymmetry": 0.07, "Vzz_axis": "at 62° to its shortest bond (to O)", "isotope": "59Co", "quadrupole_coupling_size_MHz": 99.3, "highest_NQR_line_MHz": 21.3}, "W": {"Vzz_1e21_V_per_m2": 23.4, "asymmetry": 0.51}, "O1": {"Vzz_1e21_V_per_m2": 2.38, "asymmetry": 0.57, "isotope": "17O", "quadrupole_coupling_size_MHz": 1.47, "highest_NQR_line_MHz": 0.418}, "O2": {"Vzz_1e21_V_per_m2": -4.16, "asymmetry": 0.22, "isotope": "17O", "quadrupole_coupling_size_MHz": 2.57, "highest_NQR_line_MHz": 0.765}, "O3": {"Vzz_1e21_V_per_m2": -2.33, "asymmetry": 0.43, "isotope": "17O", "quadrupole_coupling_size_MHz": 1.44, "highest_NQR_line_MHz": 0.418}, "O4": {"Vzz_1e21_V_per_m2": 3.22, "asymmetry": 0.35, "isotope": "17O", "quadrupole_coupling_size_MHz": 1.99, "highest_NQR_line_MHz": 0.584}}}, "ground_state": {"method": "r²SCAN+U", "program": "dft", "energy_above_hull_meV_per_atom": 0, "magnetic_order": "antiferromagnetic"}, "notes_on_the_results": {"notes": ["By Löwdin's projections, Co's d orbitals hold 7.19 electrons, and dxy + dx²−y² − (dxz + dyz)/2 − dz² is +0.36, with z along the axis of Vzz. These counts move charge from anions to cations, so they compare only between sites with like neighbours, and to about 0.03 electron. A positive imbalance makes Vzz more positive, but uneven p orbitals, which aren't counted, often outweigh it.", "Where the asymmetry is near 1, Vzz's sign and axis say little.", "The remaining notes are on the crystal's structure and ground state.", "The electrons with a U may settle in several states, and this is the lowest that a search found in this cell."]}, "run_times": {"this_property": ["r²SCAN+U single point with electric field gradients (26 atoms, 168 k-points, spin-polarised): 67 s on 16 vCPUs (AMD EPYC).", "r²SCAN+U single point (26 atoms, 168 k-points, spin-polarised): 82 s on 16 vCPUs (AMD EPYC).", "Together these used 40 vCPU-minutes."]}}